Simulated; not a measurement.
{"formula": "Ca3PtCu3", "space_group": "C2/m", "property": "orbital make-up of the electronic states", "method": {"name": "r²SCAN, with Löwdin's projections of the states", "program": "our DFT code", "known_error": "In our tests on 61 crystals, our DFT code and VASP agreed within 0.05 eV on a centre and 1 point on a share nine times in ten, but another choice of orbitals often changes a share by 10 to 60% of itself, and typically moves a centre by 0.1 eV, or by 0.3 for an early metal's d and 0.7 for a metal's p."}, "notes": ["Our DFT code projects the states on free atoms' orbitals, made orthogonal by Löwdin's method, and our own script averages over energy, so counts and shares are approximate.", "A shell's centre is the mean energy of the middle 80% of its filled states, over all its element's atoms, and its marks are the means around their 10% and 90% points. Its count includes its share of the bonds, so a formally empty shell has one too.", "Energies are from the Fermi level, and states are counted down to −12 eV. A shell may have gaps between its marks, so its centre is a mean and needn't be a level. Weight in a distant band can pull a mark far out, and the centre too.", "Densities of states are of both spins, and are converged to about 5%, except beside narrow peaks and in dips. Those at the Fermi level are averaged over about 0.1 eV, so beside a steep edge they take in its tail.", "The empty d shell of Ca is projected on for the shares, and not for the counts.", "The d shell of Ca is wide enough to take in part of the neighbours' states, so its weight at the Fermi level can be too high.", "These states are calculated without spin–orbit coupling, which would split Pt 5d."], "caution": "Some of these results are doubtful; see the notes after them.", "structure": {"cell": {"a": 10.333, "b": 4.253, "c": 14.61, "beta": 109.75}, "sites": [["Ca", "4i", 0.046, 0, 0.3925], ["Ca", "4i", 0.1069, 0, 0.9226], ["Ca", "4i", 0.2576, 0, 0.2402], ["Pt", "4i", 0.2528, 0, 0.615], ["Cu", "4i", 0.3711, 0, 0.4632], ["Cu", "4i", 0.406, 0, 0.9233], ["Cu", "4i", 0.4504, 0, 0.7718]], "relaxed_in": "r²SCAN", "starting_structure": "a calculated one from the Alexandria database"}, "values": {"filled_shells": {"Pt 5d": {"electrons_per_atom": 9.5, "centre_eV": -3.06, "lower_mark_eV": -4.2, "upper_mark_eV": -1.6}, "Cu 3d": {"electrons_per_atom": 9.8, "centre_eV": -2.9, "lower_mark_eV": -3.7, "upper_mark_eV": -1.9}}, "states_at_the_fermi_level_per_eV_per_atom": 0.32, "mean_states_per_eV_per_atom_in_ranges_from_the_fermi_level": {"−1.5 to 0 eV": 0.41, "−0.3 to 0 eV": 0.35, "0 to 0.3 eV": 0.42, "0 to 1.5 eV": 0.58}, "shares_at_the_fermi_level_percent": {"Ca 3d": 36, "Cu 3d": 8, "Pt 5d": 7, "the rest": 49}, "states_at_the_fermi_level_per_eV_per_atom_of_its_element": {"Ca 3d": 0.28, "Pt 5d": 0.16, "Cu 3d": 0.058}}, "ground_state": {"method": "r²SCAN", "program": "our DFT code", "energy_above_hull_meV_per_atom": 88, "magnetic_order": "none"}, "notes_on_the_results": {"notes": ["Within 1.5 eV of the Fermi level the density of states, per eV and atom and averaged over about 0.1 eV, is highest (0.88) at the upper end of that range. Within 1.5 eV of the Fermi level it is lowest (0.32) at the Fermi level.", "The rest of the states lies in shells that aren't named, such as most elements' outer s, or in no orbital, as between the atoms. At the Fermi level it is so large that the named shells are a poor description. Most metals' empty p shells aren't projected on, so their neighbours' counts and shares take in part of that weight."]}, "run_times": {"this_property": ["Our DFT code, r²SCAN single point with density of states, 2 runs (14 atoms, 9×9×9 k-mesh, 17×17×17 k-mesh for the density of states): 6.1 to 7.0 min each on 16 vCPUs (Intel Xeon).", "Of these, the runs added for the analysis of the shells (methods run: r²SCAN) used 98 vCPU-minutes.", "Of these, the runs added for the analysis of the Fermi level (methods run: r²SCAN) used 1.9 vCPU-hours.", "A calculation may also rest on runs that weren't added for it."]}}